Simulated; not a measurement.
{"formula": "La3In4Ge", "space_group": "I4/mcm", "property": "optical response and colour of a metal", "method": {"name": "r²SCAN", "program": "dft", "known_error": "In our tests on 21 metals, its reflectance near 633 nm missed the measured one by 4 percentage points in the median, but by 19 to 28 in copper, TiN and AuAl₂, and in an earlier test by 38 in VN."}, "notes": ["The spectrum is that of independent particles, without local fields or spin–orbit coupling. The free electrons' damping isn't calculated, but taken as 0.1 eV. The transitions between bands are smeared by 0.1 eV, and their lifetimes, which would smooth peaks and dips, are left out.", "A reflectance is a flat surface's at normal incidence, and the colour is that of its mirror reflection in daylight. They and ε are means over polarisations. The film is free-standing and has that mean ε, and the sunlight is AM1.5G. The sphere is far smaller than the wavelength, and a value for a range is a mean over photon energy.", "r²SCAN misplaces the f levels of La, so the transitions from or to them are unreliable.", "The lowest plasmon is taken as the first energy at which ε₁ rises through zero with an ε₂ under 2, or under 5 if that zero is sharp. The strongest peak of energy loss can lie far higher. Over 8 eV ε₁ often grazes zero, so the plasmon can be many eV wide, and another zero could have counted. Its energy hasn't been tested against measurement."], "values": {"unscreened_plasma_energy_of_free_electrons_eV": 2.27, "polarisation_of_plasmon_and_onset": "none, as they are those of the mean ε", "lowest_plasmon_eV": 12.18, "interband_onset_eV": null, "reflectance_percent": {"450 nm": 52, "550 nm": 51, "633 nm": 50, "650 nm": 50}, "permittivity_at_633_nm": {"ε1": 0.24, "ε2": 16}, "interband_ε2": {"0.5 eV": 85, "0.75 eV": 54, "1 eV": 34, "1.25 eV": 26, "1.5 eV": 20, "2 eV": 16, "3 eV": 10, "5 eV": 9.3}, "colour_CIELAB": {"L*": 76, "a*": -1, "b*": -1, "C*": 1}, "sunlight_absorbed_by_an_opaque_piece_percent": 43, "daylight_through_a_10_nm_film_percent": 27, "width_of_hyperbolic_range_eV": 0.0, "absorption_of_a_small_sphere_in_water_um2_per_um3": {"400 to 700 nm": 19, "700 to 1350 nm": 6.4}, "mean_interband_ε2_from_800_to_2500_nm": 41}, "structure": {"cell": {"a": 8.683, "c": 12.168}, "sites": [["La", "4a", 0, 0, 0.25], ["La", "8h", 0.166, 0.666, 0], ["In", "16l", 0.1423, 0.6423, 0.3149], ["Ge", "4c", 0, 0, 0]], "relaxed_in": "r²SCAN", "starting_structure": "a calculated one from the Materials Project"}, "ground_state": {"method": "r²SCAN", "program": "dft", "energy_above_hull_meV_per_atom": 10, "magnetic_order": "none"}, "notes_on_the_results": {"notes": ["The free electrons' plasma energy is 2.27 eV (2.3 across c and 2.2 along c). The mean ε₁ first rises through zero at 1.92 eV, but with an ε₂ of 16 that is too damped to count as a plasmon. The lowest zero that is sharp, or has little loss, is the plasmon at 12.18 eV.", "The mean ε₂ of the transitions between bands is already over 1 at 0.3 eV, the lowest energy that is looked at, so no onset is given. A clear window, in which it stays under 1 just above the plasmon, is looked for only where the plasmon lies under 5 eV.", "The absorption of a small sphere of it in water has no strong, clear peak between 0.5 and 5 eV, but rises to 57 μm² per μm³ by 5 eV. The sphere's plasmon needs ε₁ near −3.5 and a small ε₂.", "From 3.52 eV to 3.85 eV, ε₁ is negative for one polarisation and positive for another, and that is the widest of several such stretches. But to count as hyperbolic it has to be larger in size than ε₂ in both, and no such range is 0.05 eV wide. Within that stretch it comes nearest at 3.64 eV, where ε is −0.57 + 9.4i across c and 0.52 + 8.4i along c."]}, "run_times": {"this_property": ["r²SCAN single point with independent-particle optics (16 atoms, 5×5×5 k-mesh, 196 empty bands): 47 min on 4 vCPUs (AMD EPYC)."]}}